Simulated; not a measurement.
{"formula": "MgZnF4", "space_group": "Pnc2", "property": "orbital make-up of the electronic states", "method": {"name": "r²SCAN, with Löwdin's projections of the states", "program": "our DFT code", "known_error": "In our tests on 61 crystals, our DFT code and VASP agreed within 0.05 eV on a centre and 1 point on a share nine times in ten, but another choice of orbitals often changes a share by 10 to 60% of itself, and typically moves a centre by 0.1 eV, or by 0.3 for an early metal's d and 0.7 for a metal's p."}, "notes": ["Our DFT code projects the states on free atoms' orbitals, made orthogonal by Löwdin's method, and our own script averages over energy, so counts and shares are approximate.", "A shell's centre is the mean energy of the middle 80% of its filled states, over all its element's atoms, and its marks are the means around their 10% and 90% points. Its count includes its share of the bonds, so a formally empty shell has one too.", "What a shell has below the lowest energy that is counted, as in the 2s bands of N, O and F, is left out, so its count can be short.", "In our tests against measurement (in arXiv:1505.05245 and arXiv:2007.11150), r²SCAN put the d states of Zn and Cd 1.6 to 3.2 eV too high.", "Energies are from the valence-band top, and states are counted down to −12 eV, or −17 for Zn 3d. A shell may have gaps between its marks, so its centre is a mean and needn't be a level. Weight in a distant band can pull a mark far out, and the centre too.", "The shares of the highest filled and the lowest empty state are means over any states that are degenerate with them. Those within 0.3 eV can differ, since a flatter band nearby can outweigh that state.", "The remaining notes are on the crystal's structure and ground state.", "The gap of a halide in r²SCAN is typically 25 to 35% too narrow, by our tests."], "caution": "Some of these results are doubtful; see the notes after them.", "values": {"filled_shells": {"Zn 3d": {"electrons_per_atom": 10.0, "centre_eV": -2.74, "lower_mark_eV": -4.4, "upper_mark_eV": -0.7}, "F 2p": {"electrons_per_atom": 5.8, "centre_eV": -2.6, "lower_mark_eV": -4.6, "upper_mark_eV": -0.9}}, "shares_within_0.3_eV_of_the_valence_band_top_percent": {"F 2p": 57, "Zn 3d": 42, "the rest": 1}, "shares_within_0.3_eV_of_the_conduction_band_bottom_percent": {"F 2p": 4, "the rest": 96}, "shares_of_the_highest_filled_state_percent": {"F 2p": 58, "Zn 3d": 41, "the rest": 1}, "shares_of_the_lowest_empty_state_percent": {"F 2p": 3, "the rest": 97}}, "structure": {"cell": {"a": 5.096, "b": 4.63, "c": 5.606}, "sites": [["Mg", "2a", 0, 0, 0], ["Zn", "2b", 0.5, 0, 0.3183], ["F", "4c", 0.1631, 0.2331, 0.2685], ["F", "4c", 0.3268, 0.7276, 0.5407]], "relaxed_in": "r²SCAN", "starting_structure": "a calculated one from the Alexandria database"}, "ground_state": {"method": "r²SCAN", "program": "our DFT code", "energy_above_hull_meV_per_atom": 6, "magnetic_order": "none"}, "notes_on_the_results": {"notes": ["The rest of the states lies in shells that aren't named, such as most elements' outer s, or in no orbital, as between the atoms. At the conduction-band bottom it is so large that the named shells are a poor description. Most metals' empty p shells aren't projected on, so their neighbours' counts and shares take in part of that weight."]}, "run_times": {"this_property": ["Our DFT code, r²SCAN single point with density of states (12 atoms, 150 k-points, 1,320-point k-mesh for the density of states): 22 s on 16 vCPUs (AMD EPYC)."]}}